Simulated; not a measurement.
{"formula": "BaEu2PtO5", "space_group": "P-4b2", "property": "lattice thermal conductivity", "of": {"temperature_K": 300}, "method": {"name": "the phonons' Boltzmann equation with three-phonon, four-phonon and isotope scattering but none by electrons or spins, and wave-like tunnelling between branches, on forces from r²SCAN", "program": "The DFT code, phono3py 4.13 and FourPhonon 1.3, with our own scripts for the force constants", "known_error": "In our test on six metals, against the lattice's part in published calculations that have the electrons' scattering, three came within 15% and three were about 2 to 4 times too high, and four carbides and nitrides that we checked for their high values were 4 to 9 times too high."}, "notes": ["The conductivity is a mean over directions, for the perfect lattice as it is at 0 K, whether or not that survives to this temperature.", "The force constants were fitted to the forces in 78 randomly displaced supercells, without the long-range forces of Born charges, which need a gap.", "The forces are those of the ferromagnetic state that was calculated, at 0 K. Heat that the spins carry is left out, and so is their scattering of phonons. That scattering would lower the lattice's part, above all where the spins are disordered.", "In r²SCAN the crystal has no gap, or one of under 0.1 eV. Heat that electrons carry, which is most of a good metal's, is left out, and so is their scattering of phonons. In our test, InAs, InSb and black phosphorus, whose calculated gaps are under 0.1 eV, came within 13% of their measured conductivities. Cu, TiC and θ-TaN came within 15% of the lattice's part in published calculations that have that scattering, but W was 4 times as high. Al was about 2 to 3.5 times as high as published even without it. TiN, HfN, TaC and NbC, which were checked for their high values, were 4 to 9 times as high as published lattice parts.", "The strongest bonds set the cubic forces' share, which says little of a loosely held atom.", "The carriers' medians are weighted by the heat that each mode carries, and that of the free path needn't be the product of the other two. These medians follow whichever modes still carry the heat, so more scattering can raise them.", "Branches are counted from the lowest at each wavevector.", "The phonons' mesh has 441 wavevectors, and a listed mode's share of the heat is that of all its equivalent wavevectors together. The modes nearest Γ also stand for the longer waves that the mesh misses, so their shares, and those of the lowest frequencies, depend on the mesh.", "Tunnelling between branches is in the conductivity, and is left out of the shares of the heat and of the medians.", "The heat capacity and the diffusivity too are the vibrations' alone.", "The supercells' electrons are smeared by 0.2 eV, which weakens any anomaly that comes from the Fermi surface.", "Wavevectors q are in the reciprocal axes of the conventional cell.", "The values leave out spin–orbit coupling.", "The remaining notes are on the crystal's structure and ground state.", "r²SCAN can make the volume of a compound of divalent Eu 5% too small. It also binds trivalent Eu too weakly, by about 0.6 eV for each Eu atom beyond its usual error, in our test against measurement.", "r²SCAN can choose the wrong magnetic order in a metal."], "caution": "The crystal's structure or ground state is in some doubt; see the notes after the results.", "values": {"conductivity_W_per_m_K": 2.1, "conductivity_by_axis_W_per_m_K": {"a": 1.9, "b": 1.9, "c": 2.6}, "isotopically_pure_conductivity_W_per_m_K": 2.1, "conductivity_in_100_nm_grains_W_per_m_K": 1.9, "conductivity_by_axis_within_one_100_nm_grain_W_per_m_K": {"a": 1.7, "b": 1.7, "c": 2.2}, "frequency_below_which_heat_is_carried_in_100_nm_grains_cm-1": {"50%": 70, "90%": 275}, "percent_of_heat_by_the_lowest_three_branches_in_100_nm_grains": 49, "lattice_thermal_diffusivity_mm2_per_s": 0.88, "isochoric_heat_capacity_MJ_per_m3_K": 2.43, "heat_carriers": {"median_free_path_nm": 6.1, "median_speed_km_per_s": 2.2, "median_lifetime_ps": 3.3, "percent_of_heat_capacity_that_carries_half_the_heat": 1.9}, "frequency_below_which_heat_is_carried_cm-1": {"50%": 58, "90%": 255}, "percent_of_heat_by_frequency_cm-1": {"0 to 50": 42, "50 to 100": 25, "100 to 150": 12, "150 to 200": 7, "200 to 250": 4, "250 to 300": 4, "300 to 350": 4, "over 350": 3}, "percent_of_heat_by_branch": {"1": 15, "2": 20, "3": 21, "4": 3, "5": 2, "6": 1, "7 to 54": 38}, "modes_that_carry_the_most_heat": [{"branch": 3, "at": "q = (0, 0, 1/9)", "equivalent_wavevectors": 2, "frequency_cm-1": 32, "speed_km_per_s": 4.9, "lifetime_ps": 34, "percent_of_heat": 5.6}, {"branch": 3, "at": "q = (1/7, 0, 0)", "equivalent_wavevectors": 4, "frequency_cm-1": 32, "speed_km_per_s": 4.3, "lifetime_ps": 14, "percent_of_heat": 4.2}, {"branch": 3, "at": "q = (1/7, 0, 1/9)", "equivalent_wavevectors": 8, "frequency_cm-1": 43, "speed_km_per_s": 4.3, "lifetime_ps": 8.4, "percent_of_heat": 4.0}, {"branch": 2, "at": "q = (1/7, 0, 1/9)", "equivalent_wavevectors": 8, "frequency_cm-1": 25, "speed_km_per_s": 2.6, "lifetime_ps": 17, "percent_of_heat": 2.9}, {"branch": 2, "at": "q = (1/7, 0, 0)", "equivalent_wavevectors": 4, "frequency_cm-1": 19, "speed_km_per_s": 2.5, "lifetime_ps": 23, "percent_of_heat": 2.4}, {"branch": 3, "at": "q = (1/7, 1/7, 1/9)", "equivalent_wavevectors": 8, "frequency_cm-1": 53, "speed_km_per_s": 3.8, "lifetime_ps": 6.7, "percent_of_heat": 2.3}, {"branch": 3, "at": "q = (1/7, 1/7, 0)", "equivalent_wavevectors": 4, "frequency_cm-1": 45, "speed_km_per_s": 4.0, "lifetime_ps": 9.0, "percent_of_heat": 2.0}, {"branch": 1, "at": "q = (1/7, 0, 1/9)", "equivalent_wavevectors": 8, "frequency_cm-1": 24, "speed_km_per_s": 2.4, "lifetime_ps": 12, "percent_of_heat": 1.9}], "heat_capacity_weighted_anharmonic_linewidth_percent_of_frequency": 3.8, "cubic_forces_at_classical_thermal_displacements_percent_of_harmonic": 17, "four_phonon_percent_of_heat_carrying_phonons_scattering": 11, "tunnelling_percent_of_conductivity": 21}, "structure": {"cell": {"a": 6.7, "c": 5.905}, "sites": [["Ba", "2a", 0, 0, 0], ["Eu", "4h", 0.1767, 0.6767, 0.5], ["Pt", "2c", 0, 0.5, 0], ["O", "2b", 0, 0, 0.5], ["O", "8i", 0.1392, 0.3571, 0.2495]], "relaxed_in": "r²SCAN", "starting_structure": "a measured one from the Crystallography Open Database"}, "ground_state": {"method": "r²SCAN", "program": "dft", "energy_above_hull_meV_per_atom": 0, "magnetic_order": "ferromagnetic"}, "notes_on_the_results": {"notes": ["The conductivity would be 11% higher without four-phonon scattering, and unchanged in the relaxation-time approximation.", "Our own correction for the longest sound waves, which phono3py's mesh samples poorly, gives 9% of the conductivity.", "The grains' walls are taken to scatter every phonon. The conductivity in grains includes 0.44 W/(m K) of tunnelling, which was calculated again with the walls' scattering added to the modes' widths. The values by axis within one grain include tunnelling.", "Tunnelling isn't calculated again for the mean values without four-phonon scattering and with one isotope of each element, but is held at 0.44 W/(m K).", "By the fitted force constants, the lowest optical mode at Γ is 64 cm⁻¹, moving the atoms mostly perpendicular to c, with 48% of its kinetic energy on Pt, 22% on Eu, 15% on Ba and 15% on O; and the lowest mode of the waves that double the cell, at X, is 54 cm⁻¹, moving the atoms mostly perpendicular to c, with 40% of its kinetic energy on Eu, 27% on Ba and 25% on Pt. A mode can be low because its atoms are heavy, so these shares needn't show which atom is held most loosely.", "A separate calculation of its harmonic spectrum, by frozen waves, found no imaginary mode at its own wavevectors.", "The remaining notes are on the crystal's structure and ground state.", "The crystal's structure is within 0.1 Å of space group P4/mbm.", "Its Eu has a moment of about 6 μB, which marks it as trivalent, or nearly so. The real trivalent ion has no moment in its ground state, since its orbital moment, which is left out here, cancels its spin. r²SCAN also puts its one empty majority-spin 4f level at or just above the Fermi level, which closes any real gap or makes it far too narrow.", "r²SCAN puts europium's filled 4f states too high, which often closes a gap, and then makes its magnetic order unreliable. In that functional the crystal's electrons nearly fill whole bands, so the real one may well be a semiconductor."]}, "run_times": {"this_property": ["Drawing of randomly displaced supercells: 2 s on 4 vCPUs (AMD EPYC).", "r²SCAN single point, 82 runs (spin-polarised): from 79 s (54 atoms, 24 k-points) to 14 min (90 atoms, 36 k-points) on 16 vCPUs (AMD EPYC), summing to 4.0 h.", "phono3py and FourPhonon, phonon Boltzmann transport with three-phonon scattering and randomly sampled four-phonon processes, after a fit of force constants to given forces (18 atoms, 441 three-phonon q-points): 2.5 min on 16 vCPUs (AMD EPYC).", "Together these used 64 vCPU-hours."]}}